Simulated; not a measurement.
{"formula": "La2Ni4Ge3As", "space_group": "P4mm", "property": "orbital make-up of the electronic states", "method": {"name": "r²SCAN, with Löwdin's projections of the states", "program": "our DFT code", "known_error": "In our tests on 61 crystals, our DFT code and VASP agreed within 0.05 eV on a centre and 1 point on a share nine times in ten, but another choice of orbitals often changes a share by 10 to 60% of itself, and typically moves a centre by 0.1 eV, or by 0.3 for an early metal's d and 0.7 for a metal's p."}, "notes": ["Our DFT code projects the states on free atoms' orbitals, made orthogonal by Löwdin's method, and our own script averages over energy, so counts and shares are approximate.", "A shell's centre is the mean energy of the middle 80% of its filled states, over all its element's atoms, and its marks are the means around their 10% and 90% points. Its count includes its share of the bonds, so a formally empty shell has one too.", "Energies are from the Fermi level, and states are counted down to −12 eV, or −17 for La 5d, Ge 4s, Ge 4p, As 4s and As 4p. A shell may have gaps between its marks, so its centre is a mean and needn't be a level. Weight in a distant band can pull a mark far out, and the centre too.", "Densities of states are of both spins, and are converged to about 5%, except beside narrow peaks and in dips. Those at the Fermi level are averaged over about 0.1 eV, so beside a steep edge they take in its tail.", "The rest of the states lies in shells that aren't named, such as most elements' outer s, or in no orbital, as between the atoms. Most metals' empty p shells aren't projected on, so their neighbours' counts and shares take in part of that weight.", "The d shell of La is wide enough to take in part of the neighbours' states, so its weight in the filled states and at the Fermi level can be too high.", "The f shell of La is empty in the free atom, so its count is mixed in from other states, and its weight in the filled states and at the Fermi level depends much on the projection."], "structure": {"cell": {"a": 4.167, "c": 9.957}, "sites": [["La", "1a", 0, 0, 0], ["La", "1b", 0.5, 0.5, 0.4968], ["Ni", "2c", 0.5, 0, 0.248], ["Ni", "2c", 0.5, 0, 0.749], ["Ge", "1a", 0, 0, 0.3646], ["Ge", "1a", 0, 0, 0.6338], ["Ge", "1b", 0.5, 0.5, 0.8585], ["As", "1b", 0.5, 0.5, 0.1333]], "relaxed_in": "r²SCAN", "starting_structure": "a calculated one, made by putting other elements into a structure from the Materials Project or the Crystallography Open Database and relaxing it with the learned potential PET-OMat"}, "values": {"filled_shells": {"La 5d": {"electrons_per_atom": 2.3, "centre_eV": -2.75, "lower_mark_eV": null, "upper_mark_eV": -0.3}, "La 4f": {"electrons_per_atom": 0.2, "centre_eV": -2.04, "lower_mark_eV": -5.5, "upper_mark_eV": -0.2}, "Ni 3d": {"electrons_per_atom": 8.9, "centre_eV": -1.91, "lower_mark_eV": -3.4, "upper_mark_eV": -0.6}, "Ge 4s": {"electrons_per_atom": 1.4, "centre_eV": -9.02, "lower_mark_eV": -10.2, "upper_mark_eV": -5.1}, "Ge 4p": {"electrons_per_atom": 3.0, "centre_eV": -3.24, "lower_mark_eV": -6.2, "upper_mark_eV": -0.8}, "As 4s": {"electrons_per_atom": 1.5, "centre_eV": -11.78, "lower_mark_eV": -12.3, "upper_mark_eV": -7.3}, "As 4p": {"electrons_per_atom": 3.7, "centre_eV": -4.08, "lower_mark_eV": -5.9, "upper_mark_eV": -1.3}}, "states_at_the_fermi_level_per_eV_per_atom": 0.65, "mean_states_per_eV_per_atom_in_ranges_from_the_fermi_level": {"−1.5 to 0 eV": 0.91, "−0.3 to 0 eV": 0.81, "0 to 0.3 eV": 0.49, "0 to 1.5 eV": 0.37}, "shares_at_the_fermi_level_percent": {"Ni 3d": 48, "La 5d": 22, "Ge 4p": 18, "As 4p": 3, "La 4f": 2, "Ge 4s": 2, "the rest": 5}, "states_at_the_fermi_level_per_eV_per_atom_of_its_element": {"La 5d": 0.7, "La 4f": 0.078, "Ni 3d": 0.77, "Ge 4s": 0.044, "Ge 4p": 0.38, "As 4s": 0.032, "As 4p": 0.21}}, "ground_state": {"method": "r²SCAN", "program": "our DFT code", "energy_above_hull_meV_per_atom": 43, "magnetic_order": "none"}, "notes_on_the_results": {"notes": ["Part of La 5d lies far down, among the s bands, which pull its lower mark down to −8.5 eV, so that isn't given as a value.", "Within 1.5 eV of the Fermi level the density of states, per eV and atom and averaged over about 0.1 eV, is highest (2.28) at the lower end of that range. Within 1.5 eV of the Fermi level it is lowest (0.18) at +1.10 eV."]}, "run_times": {"this_property": ["Our DFT code, r²SCAN single point with density of states (10 atoms, 324 k-points, 1,792-point k-mesh for the density of states): 42 s on 16 vCPUs (AMD EPYC)."]}}